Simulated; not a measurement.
{"formula": "H2Te2S4", "space_group": "P1", "property": "band gap", "method": {"name": "HSE06, without phonons or spin–orbit coupling, but for the values that name the coupling", "program": "dft", "known_error": ""}, "notes": ["HSE06's band edges were sought on its k-mesh, at points where the ground state's bands lie at or near their edges, and where its own levels pointed to a narrower gap. So a place that symmetry doesn't fix is usually taken from those bands, and is only rough.", "The change that spin–orbit coupling makes to the gap is from HSE06 made self-consistent with it.", "Coordinates of k are in the reciprocal axes of the conventional cell."], "caution": "The crystal's structure or ground state is in some doubt; see the notes after the results.", "values": {"band_gap_eV": 1.97, "gap_type": "indirect", "valence_top_at": "zone-boundary point k = (0, 0, 0.5)", "conduction_bottom_at": "zone-boundary point k = (0, 0.5, 0)", "least_direct_gap_eV": 2.16, "least_direct_gap_at": "near k = (0.06, 0.32, −0.24)", "band_gap_with_spin_orbit_eV": 1.95, "least_direct_gap_with_spin_orbit_eV": 2.06}, "structure": {"cell": {"a": 4.001, "b": 6.859, "c": 7.21, "alpha": 71.69, "beta": 88.65, "gamma": 73.63}, "sites": [["H", "1a", 0, 0, 0], ["H", "1a", 0.2953, 0.566, 0.4308], ["Te", "1a", 0.4416, 0.3129, 0.1135], ["Te", "1a", 0.5105, 0.7931, 0.645], ["S", "1a", -0.004, 1.0463, 0.6706], ["S", "1a", 0.2945, 0.4876, 0.6284], ["S", "1a", 0.6667, 0.624, 1.0066], ["S", "1a", 0.9734, 0.0106, 0.187]], "relaxed_in": "r²SCAN+rVV10", "starting_structure": "a calculated one from the Open Quantum Materials Database"}, "ground_state": {"method": "r²SCAN+rVV10", "program": "dft", "energy_above_hull_meV_per_atom": 68, "band_gap_eV": 1.44, "band_gap_with_spin_orbit_eV": 1.42, "magnetic_order": "none"}, "notes_on_the_results": {"notes": ["The remaining notes are on the crystal's structure and ground state.", "The crystal's relaxation moved far from the starting structure."]}, "run_times": {"this_property": ["HSE06 single point with band energies, 2 runs (8 atoms): 16 s (24 k-points, bands at 3 k-points) and 29 s (96 k-points, bands at 8 k-points) on 16 vCPUs (Intel Xeon).", "HSE06+SOC single point with band energies (8 atoms, 24 k-points, bands at 3 k-points): 90 s on 16 vCPUs (Intel Xeon).", "Together these used 36 vCPU-minutes."]}}